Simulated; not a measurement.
{"formula": "Cs2Pa3O8", "space_group": "C2/m", "property": "magnetic ground state among collinear orders", "method": {"name": "r²SCAN", "program": "dft", "known_error": "On compounds of Ce, Yb and the actinides in our tests, it told rightly whether a magnet has a net moment or is an antiferromagnet in 29 of 41, and gave moments to 30 of 43 that have no magnetic order. Its competing phases and elements may have used any of our builds. Put on one zero, their energies agreed within 0.13 meV per atom in nine of ten, but about one magnetic run in fifty ended in another state."}, "notes": ["The moments are spins alone, and a site's is that within a sphere whose radius is about 0.4 of its atom's shortest bond.", "A label such as Pa1 counts that element's sites, in the structure's order.", "The values with spin–orbit coupling rest on a further run, with no atom moved and the spins started along c. All the others leave it out.", "The polarisation is averaged over about 0.1 eV.", "Few compounds of Pa have been made, so a missing competing phase is likelier than usual.", "r²SCAN can give a metal moments that are too large, or that the real one lacks, and can choose the wrong order."], "caution": "Some of these results are doubtful; see the notes after them.", "structure": {"cell": {"a": 14.136, "b": 7.163, "c": 6.105, "beta": 109.79}, "sites": [["Cs", "4i", 0.2847, 0, 0.8389], ["Pa", "2a", 0, 0, 0], ["Pa", "4h", 0, 0.2581, 0.5], ["O", "4i", 0.078, 0, 0.3973], ["O", "4i", 0.4109, 0, 0.5242], ["O", "8j", 0.078, 0.2106, 0.8713]], "relaxed_in": "r²SCAN", "starting_structure": "a calculated one from the Alexandria database"}, "values": {"magnetic_order": "ferromagnetic", "kind_of_order_is_decided_in_this_method": false, "net_moment_μB_per_formula_unit": 1.0, "magnetisation_T": 0.04, "site_moments_μB": {"Pa1": 0.17, "Pa2": 0.3}, "spin_polarisation_at_fermi_level_percent": 100, "whole_band_gap_of_the_insulating_spin_eV": 4.24, "with_spin_orbit": {"sizes_of_spin_moments_μB": {"Pa": 0.21}, "net_spin_moment_μB_per_formula_unit": 0.85}, "without_it_on_the_same_k_points": {"sizes_of_spin_moments_μB": {"Pa": {"from": 0.17, "to": 0.3}}, "net_spin_moment_μB_per_formula_unit": 1.0}, "list_of_orders": [{"order": "parallel spins", "energy_meV_per_magnetic_atom": 0}, {"order": "spins opposed in none of the Pa2–Pa2 pairs at 3.46 Å, none at 3.70 Å, none at 6.11 Å, all of the Pa1–Pa2 pairs at 6.90 Å and all of the Pa2–Pa2 pairs at 7.07 Å", "energy_meV_per_magnetic_atom": 0.2}, {"order": "spins opposed in none of the Pa2–Pa2 pairs at 3.46 Å, none at 3.70 Å, all at 6.11 Å and none at 7.07 Å (0.3 μB on only 2/3 of the Pa)", "energy_meV_per_magnetic_atom": 4.8}, {"order": "spins opposed in all of the Pa2–Pa2 pairs at 3.46 Å, none at 3.70 Å, none at 6.11 Å, half of the Pa1–Pa2 pairs at 6.90 Å and half of the Pa2–Pa2 pairs at 7.07 Å", "energy_meV_per_magnetic_atom": 9.4}]}, "ground_state": {"method": "r²SCAN", "program": "dft", "energy_above_hull_meV_per_atom": 107}, "notes_on_the_results": {"notes": ["By their coarse meshes of k-points, the list's energies can be several meV off.", "The magnetic order is undecided, since the lowest states are too close to rank with confidence. One of them has opposed spins and no net moment, and the values are for another.", "This is the lowest state found from 16 collinear starts. The list's distances and energies, per Pa, are from rougher runs with fewer k-points, on the structure relaxed from parallel spins. With the full k-points, and relaxed only where that promised a gain, the best other state lies 0.2 meV per Pa higher. The list leaves out further states, from +4.8 up.", "It is a half-metal, with its gap in the minority spin. r²SCAN puts the filled 5f levels of protactinium too high and the empty ones too low, which can close a gap, and then makes its magnetic order and spin polarisation unreliable. Such salts are usually insulators, so the real crystal may well have a gap."]}}